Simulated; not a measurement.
{"formula": "Sr3SbBO3", "space_group": "P6_3/mmc", "property": "Seebeck coefficient against doping and temperature", "of": {"carriers": "electrons"}, "method": {"name": "Boltzmann equation at a constant relaxation time, on r²SCAN's bands with spin–orbit coupling", "program": "The DFT code and BoltzTraP2 26.3.1", "known_error": "In our only tests with gaps over 1 eV in r²SCAN, on three oxides and TiCoSb, whose gaps reach 2.2 eV, it fell short of all 14 measured coefficients, typically by a third. Our checks add no k-points between the lines that a note describes, so a value can occasionally be off by several times what they show, above all where many bands cross near an edge, as in a supercell."}, "notes": ["Each mass is that of one parabolic band with as many electrons and the same conductivity or Seebeck coefficient.", "The values without an axis are for grains of all orientations side by side.", "While one sign of carrier conducts, the coefficient depends on how the relaxation time changes with energy, and not on its length. The second set of values has scattering in proportion to the density of states, which in doped crystals missed measurements by more, nearly always falling short, and sometimes had the wrong sign.", "The highest power factor is sought among the dopings of 10¹⁷ to 10²¹ per cm³ that give the coefficient the carriers' own sign, and leave the Fermi level within 0.5 eV of the gap.", "Doping only moves the Fermi level in the static crystal's bands, which is crude at 10²¹ per cm³. Phonon drag and polarons are left out, and whether the crystal can be so doped or so heated isn't calculated.", "The remaining notes are on the crystal's structure and ground state.", "The gap in r²SCAN is typically 20 to 30% too narrow, by our tests.", "With spin–orbit coupling a gap in r²SCAN is usually too narrow, so it needn't be nearer the real one than the gap without."], "values": {"net_doping_per_cm3": [1e+18, 1e+19, 1e+20, 1e+21], "seebeck_coefficient_microvolt_per_K": {"300 K": [-581, -384, -197, -67], "600 K": [-682, -484, -290, -125], "900 K": [-739, -541, -345, -162]}, "seebeck_coefficient_with_scattering_by_density_of_states_microvolt_per_K": {"300 K": [-526, -330, -146, -12], "600 K": [-614, -416, -221, -54], "900 K": [-671, -473, -277, -101]}, "seebeck_coefficient_by_axis_microvolt_per_K": {"a": {"300 K": [-584, -386, -200, -71], "600 K": [-686, -488, -294, -128], "900 K": [-742, -544, -347, -163]}, "c": {"300 K": [-568, -371, null, null], "600 K": [null, null, null, null], "900 K": [null, null, null, null]}}, "conductivity_over_relaxation_time_1e18_per_ohm_m_s": {"300 K": [0.033, 0.33, 3.2, 27], "600 K": [0.028, 0.28, 2.8, 23], "900 K": [0.023, 0.23, 2.3, 20]}, "conductivity_over_relaxation_time_by_axis_1e18_per_ohm_m_s": {"a": {"300 K": [0.041, 0.41, 4.0, 35], "600 K": [0.036, 0.36, 3.6, 31], "900 K": [0.031, 0.3, 3.0, 26]}, "c": {"300 K": [0.016, 0.16, null, null], "600 K": [null, null, null, null], "900 K": [null, null, null, null]}}, "fermi_level_above_the_conduction_band_bottom_eV": {"300 K": [-0.11, -0.05, 0.02, 0.16], "600 K": [-0.28, -0.16, -0.04, 0.13], "900 K": [-0.48, -0.3, -0.12, 0.09]}, "conductivity_mass_in_electron_masses": {"300 K": [0.86, 0.86, 0.88, 1.1], "600 K": [1.0, 1.0, 1.0, 1.2], "900 K": [1.2, 1.2, 1.2, 1.4]}, "seebeck_mass_in_electron_masses": {"300 K": [2.0, 2.0, 2.0, 2.3], "600 K": [2.2, 2.2, 2.2, 2.4], "900 K": [2.2, 2.2, 2.2, 2.3]}, "highest_power_factor_over_relaxation_time_1e10_W_per_m_K2_s": {"300 K": 14, "600 K": 37, "900 K": 52}, "doping_at_that_power_factor_per_cm3": {"300 K": 3e+20, "600 K": 7e+20, "900 K": 9e+20}, "seebeck_coefficient_at_that_power_factor_microvolt_per_K": {"300 K": -128, "600 K": -143, "900 K": -168}, "gap_of_these_bands_eV": 2.44}, "structure": {"cell": {"a": 5.344, "c": 13.673}, "sites": [["Sr", "2b", 0, 0, 0.25], ["Sr", "4f", "1/3", "2/3", 0.6112], ["Sb", "2a", 0, 0, 0], ["B", "2c", "1/3", "2/3", 0.25], ["O", "6h", 0.4829, 0.9658, 0.25]], "relaxed_in": "r²SCAN", "starting_structure": "a calculated one, made by putting other elements into a structure from the Materials Project or the Crystallography Open Database and relaxing it with the learned potential PET-OMat"}, "ground_state": {"method": "r²SCAN", "program": "dft", "energy_above_hull_meV_per_atom": 0, "magnetic_order": "none"}, "notes_on_the_results": {"notes": ["The bands have a gap of 2.44 eV, against a gap of 2.59 eV without spin–orbit coupling.", "The sums count the calculated bands' states within 1.2 eV of the band edges, with BoltzTraP2's limit on the Fermi function's argument (fd._FD_XMAX) set to 60. For the second set, our script finds the mean squared velocity at each energy in bins of 0.005 meV, on up to eight randomly shifted k-meshes.", "BoltzTraP2 interpolated the bands from 140 k-points that symmetry leaves distinct, and misses further points near the edges by about 3 meV. The crystal's lattice planes lie up to 13.7 Å apart, so each k-point near a band edge was put on a line of 12 across the zone, at right angles to those planes. As a check, the sums were repeated with lines of half as many, and with a Fourier series that is smoother from one line to the next, each time with other random shifts. That changes the given tables of Seebeck coefficients and conductivities by 4% or less, with a coefficient's size taken as at least 86 μV/K and at most 500. Any that it changes by over 5%, or doesn't give, is null, as is an axis's coefficient wherever its conductivity is. So is any mass or power factor that rests on one, or itself changes by over 10%, or whose best doping isn't settled."]}, "run_times": {"this_property": ["r²SCAN+SOC single point with band energies, 2 runs (16 atoms, 50 k-points): 16 s (bands at 16 k-points) and 42 s (bands at 73 k-points) on 16 vCPUs (AMD EPYC).", "r²SCAN+SOC single point with band energies (16 atoms, 50 k-points, bands at 89 k-points): 85 s on 16 vCPUs (Intel Xeon).", "BoltzTraP2, band interpolation and Boltzmann transport, 3 runs (16 atoms, 12 bands): from 13 s (80 irreducible k-points) to 15 s (140 irreducible k-points) on 4 vCPUs (AMD EPYC), summing to 42 s.", "Together these used 41 vCPU-minutes."]}}